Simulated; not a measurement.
{"formula": "Ti3NiRh2Ga3", "space_group": "P-62m", "property": "relaxed structure and formation energy", "method": {"name": "r²SCAN", "program": "dft", "known_error": "On alloys and other crystals with few anions or none in our tests, it missed measured formation enthalpies by 0.05 eV per atom and volumes by 1.5% on average. Its competing phases and elements may have used any of our builds. Put on one zero, their energies agreed within 0.13 meV per atom in nine of ten, but about one magnetic run in fifty ended in another state."}, "notes": ["A learned potential took the relaxation's first steps, and DFT finished it. No distortion of lower symmetry was looked for, except any that an order of spins or orbitals brings, so the crystal may be unstable against one.", "The hull is built from a list of measured and predicted phases of these elements, in the same method. Most of those were relaxed by a learned potential and then loosely by DFT, which in a few left the potential's cell as it was.", "In our tests the cohesive energies of 22 transition metals missed by 0.4 eV per atom on average, and a compound carries its elements' errors in proportion.", "The states at the Fermi level are averaged over about 0.1 eV.", "Our list of phases has no other structure of this formula, so none was compared."], "structure": {"cell": {"a": 7.059, "c": 3.012}, "sites": [["Ti", "3f", 0.3852, 0, 0], ["Ni", "1a", 0, 0, 0], ["Rh", "2d", "1/3", "2/3", 0.5], ["Ga", "3g", 0.7295, 0, 0.5]], "relaxed_in": "r²SCAN", "before_relaxation": {"source": "a calculated one from the Open Quantum Materials Database", "space_group": "P-62m", "cell": {"a": 7.126, "c": 3}, "sites": [["Ti", "3f", 0.3837, 0, 0], ["Ni", "1a", 0, 0, 0], ["Rh", "2d", "1/3", "2/3", 0.5], ["Ga", "3g", 0.7269, 0, 0.5]]}}, "values": {"formation_energy_eV_per_atom": -0.743, "energy_above_hull_meV_per_atom": 0, "cohesive_energy_eV_per_atom": 4.98, "band_gap_eV": 0.0, "states_at_fermi_level_per_eV_per_atom": 0.21, "unenhanced_sommerfeld_coefficient_mJ_per_K2_per_mol_of_atoms": 0.5, "density_g_per_cm3": 7.89, "volume_Å3_per_atom": 14.44, "magnetic_order": "none", "dimensions_of_bonding": 3, "is_polar": false, "nearest_neighbours_Å": {"Ni–Ga": 2.43, "Rh–Ga": 2.6, "Ti–Rh": 2.66}, "neighbours": {"Ti": "4 Rh at 2.66 Å, 1 Ni at 2.72 Å, 6 Ga (4 at 2.85 and 2 at 2.86 Å) and 2 Ti at 3.01 Å", "Ni": "6 Ga at 2.43 Å and 3 Ti at 2.72 Å", "Rh": "3 Ga at 2.60 Å, 6 Ti at 2.66 Å and 2 Rh at 3.01 Å", "Ga": "2 Ni at 2.43 Å, 2 Rh at 2.60 Å, 6 Ti (4 at 2.85 and 2 at 2.86 Å) and 2 Ga at 3.01 Å"}, "shortest_distances_of_other_pairs_Å": {"Ni–Ni": 3.01}, "lowest_mixture_of_other_formulas": [{"formula": "Rh2TiGa", "space_group": "I4/mmm", "share_of_atoms": 0.444, "formation_energy_eV_per_atom": -0.951, "structure_is_from": "OQMD"}, {"formula": "TiNiGa", "space_group": "P-62m", "share_of_atoms": 0.333, "formation_energy_eV_per_atom": -0.58, "structure_is_from": "the Materials Project"}, {"formula": "TiGa", "space_group": "P4/mmm", "share_of_atoms": 0.222, "formation_energy_eV_per_atom": -0.527, "structure_is_from": "the Materials Project"}], "energy_above_that_mixture_meV_per_atom": -10}, "notes_on_the_results": {"notes": ["The formation energy is relative to ω-Ti (lower in r²SCAN than its usual form), ferromagnetic fcc Ni, fcc Rh and α-Ga.", "The relaxed crystal is itself among the listed phases, one from OQMD.", "No lower state came from starting with parallel spins."]}, "run_times": {"relaxation_and_ground_state": ["The learned potential PET-OMat, first guess at the structure, which DFT may not use (9 atoms): 7 s on 4 vCPUs (Intel Xeon).", "r²SCAN single point, 5 runs (9 atoms): from 10 s (300 k-points, light settings) to 22 s (784 k-points) on 4 vCPUs (AMD EPYC), summing to 84 s.", "r²SCAN relaxation (9 atoms, 351 k-points, 6 steps): 23 s on 4 vCPUs (AMD EPYC).", "r²SCAN single point with band energies (9 atoms, 468 k-points, bands at 176 k-points): 13 s on 16 vCPUs (AMD EPYC).", "Together these used 11 vCPU-minutes."]}}